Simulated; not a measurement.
{"step": "H in the O vacancy + H on a nearby anion → the vacancy + H₂, in a cell of charge +2", "site": "a vacancy of O", "place": "1.4 Å into the amorphous Al₂O₃ from interface 1, β-Ga₂O₃(-201) under amorphous Al₂O₃", "stack": "amorphous Al₂O₃ on β-Ga₂O₃(-201)", "series": ["the reactions of one O vacancy (at O264, a vacancy of O) in a stack of amorphous Al₂O₃ on β-Ga₂O₃(-201), by the reagent", "the step H in the O vacancy + H on a nearby anion → the vacancy + H₂, in a cell of charge +2, at the O vacancy of amorphous Al₂O₃ in a stack of amorphous Al₂O₃ on β-Ga₂O₃(-201), by its depth at interface 1, β-Ga₂O₃(-201) under amorphous Al₂O₃"], "model": "The clean cell has 270 atoms and is 10.6 × 10.6 Å in the plane. It repeats 14 Å of β-Ga₂O₃ and 11 Å of amorphous Al₂O₃, with no vacuum. The periodic stack has 14 Å of β-Ga₂O₃(-201), at its own lattice, and 11 Å of amorphous Al₂O₃, with two abrupt interfaces and no hydrogen. The glass was melted and quenched between the crystal's faces, with springs to keep the crystal whole, on the learned potential NEP89, and then annealed on the learned potential PET-MAD, while a restraint kept the layers from polarising along the normal. This one was chosen from 8 that r²SCAN relaxed, by their energies, gaps, built-in fields and odd coordinations. r²SCAN aged it by keeping whichever of 350 local disturbances lowered it, and relaxed its atoms and its period. It keeps a mean in-plane tension of 4 GPa, the interfaces' own included. It is one model of many possible local structures. The Al₂O₃ has partly ordered, following the crystal, with its O in five planes, so it is no true glass, though its band edges are taken as the glass's.", "method": "Plane-wave PAW DFT in our DFT code, with waves that fade out about a cutoff of 510 eV and end at 561, the one k-point (¼, ¼, ¼) and 0.01 eV of Gaussian smearing. A model of springs sketched routes for this step, with its possible partners and the sides from which they meet. A learned potential followed those, and proposed 4 routes. The meta-GGA r²SCAN took a single point at each one's top, and relaxed the ends of each, with all atoms free in a fixed lattice. It ran a climbing-image nudged elastic band of five inner images on 2 of them, and the one with about the lowest top is given, with a preference for the named bonds and for low ends. The screened hybrid HSE06 then relaxed that route's ends and band again. The values in the double range-separated hybrid HISS are single points on HSE06's structures. A charge's periodic images are removed by this study's own solution of Komsa and Pasquarello's model for layered dielectrics. A band edge is the bulk's in the same functional, lined up by the potential in its layer. Every functional's start, top and end were solved with a search for lower electronic states. This is one step at one site of one model, and another mechanism can be lower. The energies have no vibrations, tunnelling or temperature.", "known_errors": "Against 10 measured activation energies of H₂'s reaction with dangling bonds and of the H's loss, with zero-point terms, HSE06 was 0.35 eV off on average (16% of their size). That missed our marks, but beat predicting no change between like cases. The others' mean misses were: HISS 0.36 eV (17%), r²SCAN 0.39 eV (18%). At the Si and Ge of a channel, its barriers counted from H₂ in the gas were on average 0.33 eV too low (21%), and its energies to free an H atom 0.48 eV too high (18%). Some of the measured barriers count from H₂ dissolved in the oxide, which could move that first error by 0.1 eV (6%) either way. Those are all in Si, SiGe, SiC or SiO₂, and no other material's, passivant's or step's energy was checked. In 162 cases drawn at random, a wider search from another seed found a top over 0.1 eV lower in r²SCAN for 11, by up to 1.05 eV (65% of its barrier). In 124 cases, VASP's r²SCAN barrier on the same structures differed by 0.01 eV on average (0.9%).", "conventions": "The reaction energy is the end's less the start's. Each is this route's own local minimum, with the reactants or the products side by side, and their lowest form can lie well under it. Atoms keep their numbers in the clean stack, but for added ones and the site's own H, which follow those, and z runs across the layers. Each near atom is given in one periodic image, so a bond may cross the cell's edge. An IAO charge is an atom's charge in our DFT code's intrinsic atomic orbitals. This thin cell's gap is wider than the bulk's, so it can hold a carrier on atoms that it would leave in a thick layer.", "bonds_in_HSE06": {"broken": ["Al175–O261", "Al179–H271", "Al193–H271", "O221–H272"], "formed": ["Al175–O211", "Al179–O261", "Al193–O221", "H271–H272"]}, "barrier_eV": {"HSE06": 1.24, "HISS": 1.28, "r²SCAN": 1.17}, "reverse_barrier_eV": {"HSE06": 0.51, "HISS": 0.47, "r²SCAN": 0.56}, "reaction_energy_eV": {"HSE06": 0.73, "HISS": 0.81, "r²SCAN": 0.61}, "agreement_of_the_functionals": {"spread_of_the_barrier": "0.11 eV, or 9% of HSE06's barrier", "all_give_the_reaction_energy_one_sign": true}, "paths": {"HSE06": {"distance_along_it_angstrom": [0.0, 0.96, 1.95, 2.87, 3.96, 4.83, 5.75], "uncorrected_energy_eV": [0.0, 0.4, 1.23, 1.02, 0.78, 0.77, 0.72], "lengths_angstrom": {"Al175–O211": [2.75, 2.79, 2.77, 2.75, 2.66, 2.26, 2.02], "Al175–O261": [1.84, 1.83, 1.85, 1.86, 1.97, 2.41, 2.83], "Al179–O261": [2.46, 2.49, 2.61, 2.62, 2.18, 1.91, 1.84], "Al179–H271": [1.73, 1.92, 2.7, 2.36, 2.33, 2.26, 2.19], "Al182–H271": [3.49, 3.5, 3.38, 3.1, 2.82, 2.7, 2.74], "Al193–O221": [2.86, 2.9, 2.74, 2.5, 2.06, 2.0, 1.94], "Al193–H271": [1.82, 1.78, 1.81, 2.14, 2.3, 2.46, 2.57], "O221–H272": [0.98, 0.97, 1.37, 2.01, 2.67, 2.9, 3.44], "H271–H272": [2.87, 2.06, 0.91, 0.76, 0.76, 0.75, 0.76]}}, "r²SCAN": {"distance_along_it_angstrom": [0.0, 1.0, 1.89, 2.78, 3.66, 4.39, 5.29], "uncorrected_energy_eV": [0.0, 0.47, 1.15, 0.93, 0.7, 0.63, 0.6], "lengths_angstrom": {"Al175–O211": [2.73, 2.77, 2.75, 2.73, 2.68, 2.42, 2.07], "Al175–O261": [1.84, 1.84, 1.86, 1.87, 1.93, 2.16, 2.73], "Al179–O261": [2.43, 2.46, 2.56, 2.58, 2.34, 1.98, 1.85], "Al179–H271": [1.73, 1.99, 2.68, 2.36, 2.35, 2.25, 2.26], "Al182–H271": [3.46, 3.46, 3.37, 3.1, 2.84, 2.74, 2.65], "Al193–O221": [2.82, 2.87, 2.71, 2.47, 2.11, 2.01, 1.95], "Al193–H271": [1.82, 1.76, 1.8, 2.14, 2.29, 2.44, 2.53], "O221–H272": [0.99, 0.97, 1.36, 1.97, 2.55, 2.87, 3.11], "H271–H272": [2.85, 1.97, 0.92, 0.76, 0.76, 0.76, 0.75]}}}, "hydrogen's_vibrations_in_r²SCAN": {"moving_atoms_with_all_others_held": ["H271", "H272"], "harmonic_modes_per_cm": {"start": [798, 935, 1116, 1164, 1427, 3187], "top": ["478i", 713, 1078, 1186, 1614, 1988], "end": [162, 401, 448, 596, 654, 4235]}, "zero_point_energy_to_add_eV": {"barrier": {"H": -0.127, "D": -0.09}, "reverse_barrier": {"H": 0.005, "D": 0.004}, "reaction_energy": {"H": -0.132, "D": -0.093}}}, "rates": {"about": "Estimates as (kT/h) exp(−barrier/kT), with any zero-point term above, and with no entropy or tunnelling. They are for atoms that already lie as at that end, so the supply of a reactant isn't in them. A barrier under 0.15 eV has none, nor has a path with no top between its ends, or an end that is held or that lies over a dip. The isotope ratio is from the harmonic partition functions of the modes above. An error of 0.1 eV is a factor of 18 at 125 °C, and of 6 at 400 °C.", "forward at 125 °C": {"log10_per_second": {"HSE06": -1.2, "HISS": -1.7, "r²SCAN": -0.3}, "spread_in_decades": 1.4, "rate_over_that_with_D_for_every_moving_H": 3.1}, "forward at 400 °C": {"log10_per_second": {"HSE06": 4.8, "HISS": 4.5, "r²SCAN": 5.3}, "spread_in_decades": 0.8, "rate_over_that_with_D_for_every_moving_H": 2.1}, "reverse at 125 °C": {"log10_per_second": {"HSE06": 6.4, "HISS": 6.9, "r²SCAN": 5.8}, "spread_in_decades": 1.1, "rate_over_that_with_D_for_every_moving_H": 1.8}, "reverse at 400 °C": {"log10_per_second": {"HSE06": 9.3, "HISS": 9.6, "r²SCAN": 8.9}, "spread_in_decades": 0.7, "rate_over_that_with_D_for_every_moving_H": 1.9}}, "electrons_in_HSE06": {"gap of β-Ga₂O₃, eV": 4.19, "start": {"iao_charges": {"H271": -0.23, "H272": 0.38, "Al182": 1.36, "Al179": 1.2, "Al193": 1.25, "O221": -0.77}}, "top": {"iao_charges": {"H271": -0.14, "H272": 0.23, "Al182": 1.35, "Al179": 1.34, "Al193": 1.26, "O221": -0.88}}, "end": {"iao_charges": {"H271": 0.01, "H272": 0.09, "Al182": 1.33, "Al179": 1.28, "Al193": 1.31, "O221": -0.88}, "localised orbitals over the valence edge of β-Ga₂O₃": [{"eV": 6.82, "spin": "both", "filling": 0.0, "largest_shares": {"H271": 0.08, "H272": 0.05, "Al193": 0.04, "O221": 0.02}}]}}, "ends_in_HSE06": {"start": [{"atom": "H271", "bonds_angstrom": {"Al179": 1.727, "Al193": 1.824}, "bond_angles_degrees": [112.0]}, {"atom": "H272", "bonds_angstrom": {"O221": 0.983}}, {"atom": "Al182", "bonds_angstrom": {"O223": 1.753, "O126": 1.777, "O256": 1.789, "O148": 2.031}, "bond_angles_degrees": [85.9, 91.9, 105.7, 115.1, 116.8, 139.4]}, {"atom": "Al179", "bonds_angstrom": {"H271": 1.727, "O233": 1.857, "O210": 1.871, "O269": 1.885, "O251": 1.91}}, {"atom": "Al193", "bonds_angstrom": {"O261": 1.805, "H271": 1.824, "O232": 1.842, "O246": 1.842, "O266": 2.024}}, {"atom": "O221", "bonds_angstrom": {"H272": 0.983, "Al161": 1.824, "Al165": 1.855}, "bond_angles_degrees": [100.7, 121.2, 124.7]}], "end": [{"atom": "H271", "bonds_angstrom": {"H272": 0.756}}, {"atom": "H272", "bonds_angstrom": {"H271": 0.756}}, {"atom": "Al182", "bonds_angstrom": {"O223": 1.774, "O126": 1.801, "O256": 1.806, "O148": 2.044}, "bond_angles_degrees": [84.5, 90.8, 104.5, 112.4, 113.8, 146.8]}, {"atom": "Al179", "bonds_angstrom": {"O261": 1.836, "O210": 1.837, "O269": 1.87, "O233": 1.886, "O251": 1.973}}, {"atom": "Al193", "bonds_angstrom": {"O232": 1.809, "O261": 1.81, "O246": 1.838, "O221": 1.945, "O266": 2.142}}, {"atom": "O221", "bonds_angstrom": {"Al161": 1.807, "Al165": 1.829, "Al193": 1.945}, "bond_angles_degrees": [101.2, 116.7, 133.3]}]}, "near_atoms_in_HSE06_angstrom": {"start": {"H272": [-0.78, -0.49, -1.06], "H271": [0.9, 1.34, 0.37], "O221": [-0.82, -1.16, -0.33], "Al193": [-0.5, 1.03, 1.49], "Al161": [0.49, -2.31, -0.87], "O266": [-1.59, 1.82, -0.02], "O246": [0.38, -0.34, 2.36], "O136": [-0.39, 0.4, -2.54], "O256": [2.08, -1.77, -0.29], "Ga57": [-1.56, 1.68, -1.89], "Al165": [-2.43, -1.67, 0.43], "O232": [-2.18, 0.55, 2.1], "O261": [-0.34, 2.73, 2.07], "O209": [-3.46, -0.3, -0.06], "O125": [0.32, -2.32, -2.65], "Al182": [3.26, -0.74, -1.13], "Al179": [1.74, 2.79, 0.77], "O231": [-1.87, -2.32, 1.92], "O233": [0.54, 3.87, -0.14], "O126": [2.49, -0.28, -2.67], "O269": [2.73, 1.84, 2.07], "Ga52": [-0.99, -1.11, -3.67], "O223": [3.94, 0.56, -0.17], "O131": [-2.62, -1.65, -2.66], "O137": [1.82, 2.52, -2.68], "Ga56": [0.66, 3.75, -1.99], "O251": [3.33, 3.18, -0.21], "O143": [3.05, -3.05, -2.49], "Al175": [-0.87, 3.49, 3.66], "O210": [2.12, 4.32, 1.78], "O244": [4.62, -2.55, -0.13], "Al186": [3.08, 3.38, 2.96], "O148": [4.97, -0.92, -2.21], "O211": [-0.96, -5.27, 1.62], "Ga59": [4.79, -2.8, -1.95]}, "top, those over 0.1 Å from the start": {"H272": [0.0, 0.0, 0.0], "H271": [0.53, 0.71, 0.21], "O221": [-0.79, -1.1, -0.21], "Al193": [-0.61, 0.96, 1.59], "Al161": [0.42, -2.19, -0.87], "O246": [0.33, -0.36, 2.46], "O136": [-0.34, 0.45, -2.65], "Al179": [1.87, 3.0, 0.72], "O233": [0.51, 3.59, -0.21], "O269": [2.65, 1.93, 1.96], "O251": [3.4, 3.3, -0.23], "O210": [2.09, 4.44, 1.78]}, "end, those over 0.1 Å from the start": {"H272": [1.52, 1.38, -0.9], "H271": [1.43, 0.97, -0.27], "O221": [-0.82, -0.97, 0.01], "Al193": [-0.61, 0.53, 1.23], "Al161": [0.33, -2.15, -0.73], "O266": [-1.72, 1.76, -0.12], "O246": [0.39, -0.53, 2.36], "O136": [-0.34, 0.46, -2.65], "Al165": [-2.44, -1.64, 0.55], "O232": [-2.22, 0.39, 2.03], "O261": [0.08, 2.18, 1.48], "O209": [-3.56, -0.35, -0.03], "O125": [0.26, -2.28, -2.54], "Al182": [3.31, -0.84, -1.11], "Al179": [1.69, 2.83, 0.86], "O231": [-1.97, -2.44, 2.04], "O233": [0.58, 3.97, -0.16], "Al175": [-0.91, 3.75, 3.62], "O211": [-0.99, -5.71, 1.96]}}, "other_routes_in_r²SCAN": ["Its top lies 0.07 eV over the given one's."], "run_times": ["r²SCAN relaxation in our DFT code (270 atoms): 60 s on 16 vCPUs (AMD EPYC).", "r²SCAN single point with a search for lower states in our DFT code, 4 runs (270 to 271 atoms): 108 to 311 s each on 16 vCPUs (AMD EPYC, Intel Xeon).", "sketches of the reaction's routes from a model of springs: 5 s on 2 vCPUs (AMD EPYC).", "searches for saddles and their ends with a learned potential, and not DFT (271 atoms): 42 s on one shared H100.", "r²SCAN single point in our DFT code, 4 runs (271 atoms): 51 to 99 s each on 16 vCPUs (AMD EPYC, Intel Xeon).", "r²SCAN relaxation of a reaction's end in our DFT code, 8 runs (271 atoms): 132 to 587 s each on 16 vCPUs (AMD EPYC, Intel Xeon).", "r²SCAN elastic band in our DFT code, 2 runs (271 atoms): 902 to 1,246 s each on 16 vCPUs (AMD EPYC, Intel Xeon).", "HSE06 relaxation in our DFT code (270 atoms): 278 s on 16 vCPUs (AMD EPYC).", "HSE06 single point with a search for lower states in our DFT code, 4 runs (270 to 271 atoms): 558 to 706 s each on 32 vCPUs (AMD EPYC, Intel Xeon).", "HSE06 relaxation of a reaction's end in our DFT code, 2 runs (271 atoms): 296 to 1,193 s each on 16 vCPUs (AMD EPYC, Intel Xeon).", "HSE06 elastic band in our DFT code (271 atoms): 3,563 s on 32 vCPUs (Intel Xeon).", "HISS single point with a search for lower states in our DFT code, 4 runs (270 to 271 atoms): 734 to 2,343 s each on 32 vCPUs (AMD EPYC, Intel Xeon).", "r²SCAN displacements of hydrogen in our DFT code, 3 runs (271 atoms): 371 to 473 s each on 16 vCPUs (AMD EPYC, Intel Xeon)."]}